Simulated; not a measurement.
{"formula": "CsK2PbCl5", "space_group": "Immm", "property": "electric field gradients and quadrupole couplings", "method": {"name": "r²SCAN+rVV10", "program": "dft", "known_error": "In our tests on 74 crystals, 83 quadrupole couplings of various elements lay typically 10% from the measured ones, and within 25% four times in five, though small ones can be far off."}, "notes": ["The gradients are for atoms at rest. Vzz is the tensor's principal value of largest size. A coupling is the size of eQVzz/h, for the isotope's tabulated quadrupole moment Q (Stone, IAEA, INDC(NDS)-0833, 2021). A site's number counts its element's sites in the structure's order.", "Spin–orbit coupling is left out, which can move the gradients at and beside Pb. In our tests it moved some heavy elements' by next to nothing, and Bi's in Bi₂Se₃ by over half.", "We haven't compared a gradient at Pb with measurement, so the known error doesn't cover it.", "The remaining notes are on the crystal's structure and ground state.", "Without spin–orbit coupling, the gap in r²SCAN+rVV10 of a halide of Tl or Pb is typically about 10% too narrow.", "With spin–orbit coupling a gap in r²SCAN+rVV10 is usually too narrow, so it needn't be nearer the real one than the gap without."], "caution": "Some of these results are doubtful; see the notes after them.", "values": {"sites": {"Cs": {"Vzz_1e21_V_per_m2": 2.79, "asymmetry": 1.0, "isotope": "133Cs", "quadrupole_coupling_size_MHz": 0.232, "highest_NQR_line_MHz": 0.044}, "K": {"Vzz_1e21_V_per_m2": -1.42, "asymmetry": 0.54, "isotope": "39K", "quadrupole_coupling_size_MHz": 2.07, "highest_NQR_line_MHz": 1.08}, "Pb": {"Vzz_1e21_V_per_m2": 4.64, "asymmetry": 0.14}, "Cl1": {"Vzz_1e21_V_per_m2": 6.41, "asymmetry": 0.06, "Vzz_axis": "along a (towards a neighbouring Pb)", "isotope": "35Cl", "quadrupole_coupling_size_MHz": 12.7, "highest_NQR_line_MHz": 6.34}, "Cl2": {"Vzz_1e21_V_per_m2": 3.6, "asymmetry": 0.67, "Vzz_axis": "along its bonds to K and Pb", "isotope": "35Cl", "quadrupole_coupling_size_MHz": 7.11, "highest_NQR_line_MHz": 3.81}}}, "structure": {"cell": {"a": 5.453, "b": 7.606, "c": 15.211}, "sites": [["Cs", "2a", 0, 0, 0], ["K", "4j", 0.5, 0, 0.2953], ["Pb", "2c", 0.5, 0.5, 0], ["Cl", "2d", 0.5, 0, 0.5], ["Cl", "8l", 0, 0.2514, 0.361]], "relaxed_in": "r²SCAN+rVV10", "starting_structure": "a calculated one from the Alexandria database"}, "ground_state": {"method": "r²SCAN+rVV10", "program": "dft", "energy_above_hull_meV_per_atom": 67, "magnetic_order": "none"}, "notes_on_the_results": {"notes": ["By Löwdin's projections, Cl1's p orbital along the axis of Vzz holds 1.71 electrons, and the two across it 1.91 each on average; Cl2's p orbital along the axis of Vzz holds 1.81 electrons, and the two across it 1.92 each on average. These counts move charge from anions to cations, so they compare only between sites with like neighbours, and to about 0.03 electron. In our tests an imbalance of under 0.2 electron followed the gradient poorly.", "Where the asymmetry is near 1, Vzz's sign and axis say little."]}, "run_times": {"this_property": ["r²SCAN+rVV10 single point with electric field gradients (9 atoms, 135 k-points): 25 s on 4 vCPUs (Intel Xeon).", "r²SCAN+rVV10 single point (9 atoms, 135 k-points): 31 s on 4 vCPUs (Intel Xeon).", "Together these used 3.7 vCPU-minutes."]}}